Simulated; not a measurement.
{"formula": "RaFe2(PO4)2", "space_group": "P-1", "property": "effective masses", "method": {"name": "r²SCAN+U without spin–orbit coupling or phonons, as the bare bands' conductivity masses, averaged over each edge's carriers at 300 K", "program": "The DFT code and BoltzTraP2 26.3.1"}, "notes": ["A carrier's mass is the harmonic mean over directions.", "The distance to the next band is the least at one k-point, among the states within 0.1 eV of the edge.", "The moments are held in their order, which a real crystal may have lost at 300 K. Another order, even of nearly the same energy, can halve or double a heavy mass.", "Values are capped at 50 mₑ. A heavier mass is only rough, and the interpolation's noise can make it far too light.", "These masses can depend strongly on the U, and with the same U two codes differed by a quarter in one of our tests. Real carriers in such a crystal may hop as small polarons, which are left out.", "The remaining notes are on the crystal's structure and ground state.", "The crystal's structure is within 0.1 Å of space group R-3.", "Nearly all the compounds of Ra from which the hull is built are copies of like elements' compounds, so a missing competing phase is likelier than usual.", "In our tests on oxides, the gap in r²SCAN with a U missed measured ones by 0.5 eV on average, and was about as often too wide as too narrow.", "r²SCAN+U can choose the wrong magnetic order, or give one to a crystal that really has none."], "caution": "Some of these results are doubtful; see the notes after them.", "structure": {"cell": {"a": 4.891, "b": 4.925, "c": 8.508, "alpha": 89.74, "beta": 106.78, "gamma": 120.04}, "sites": [["Ra", "1a", 0, 0, 0], ["Fe", "2i", 0.3366, 0.1679, 0.5089], ["P", "2i", 0.1463, 0.5746, 0.7201], ["O", "2i", 0.0925, 0.8482, 0.6567], ["O", "2i", 0.191, 0.7493, 0.3432], ["O", "2i", 0.2728, 0.6373, 0.909], ["O", "2i", 0.4098, 0.567, 0.6559]], "relaxed_in": "r²SCAN+U (U = 2.5 eV on Fe)", "starting_structure": "a guess, made by putting other elements into another crystal's structure, with its cell estimated from like compounds, by learned potentials and a fit to DFT's volumes"}, "values": {"electron_mass_mₑ": 14, "electron_masses_by_direction_mₑ": {"along b": 4.7, "at 9° from the normal to the bc plane": "over 50", "at 9° from c": "over 50"}, "electron_density_of_states_mass_mₑ": 15, "effective_density_of_conduction_states_at_300_K_per_cm3": 1.4e+21, "distance_to_the_next_conduction_band_of_its_spin_eV": 0.05, "hole_mass_mₑ": 6.3, "hole_masses_by_direction_mₑ": {"along b": 2.1, "at 20° from the normal to the bc plane": "over 50", "normal to the ab plane": "over 50"}, "hole_density_of_states_mass_mₑ": 9.0, "effective_density_of_valence_states_at_300_K_per_cm3": 6.7e+20, "distance_to_the_next_valence_band_of_its_spin_eV": 0.79}, "ground_state": {"method": "r²SCAN+U", "program": "dft", "energy_above_hull_meV_per_atom": 0, "magnetic_order": "antiferromagnetic"}, "notes_on_the_results": {"notes": ["Electrons: 4.73 mₑ along b, 420 at 9° from the normal to the bc plane and 1100 at 9° from c, with a harmonic mean of 14.0. Their density-of-states mass, with all bands and valleys, is 14.8 mₑ. At the edge's own wavevector, the next band of its spin lies 0.07 eV higher. Among the states within 0.1 eV of the edge, that vertical distance falls to about 0.05 eV.", "Holes: 2.15 mₑ along b, 79 at 20° from the normal to the bc plane and 2700 normal to the ab plane, with a harmonic mean of 6.28. Their density-of-states mass, with all bands and valleys, is 8.97 mₑ. At the edge's own wavevector, the next band of its spin lies 0.93 eV lower. Among the states within 0.1 eV of the edge, that vertical distance falls to about 0.79 eV.", "The magnetic cell is twice as large as the crystal's primitive cell. That folds the bands, so the next band can be the same one, brought from another wavevector."], "on_the_method": {"known_error": "We have no test on magnets or on bands as narrow as its electrons' and holes', whose masses depend strongly on the functional and the U, and whose real carriers often hop as small polarons."}}, "run_times": {"this_property": ["r²SCAN+U single point with band energies, 4 runs (26 atoms, 128 k-points, spin-polarised): from 60 s (bands at 91 k-points) to 4.8 min (bands at 320 k-points) on 16 vCPUs (AMD EPYC), summing to 12 min.", "BoltzTraP2, band interpolation and Boltzmann transport (26 atoms, 10 bands, 342 irreducible k-points): 4 s on 4 vCPUs (AMD EPYC).", "Together these used 3.2 vCPU-hours."]}}